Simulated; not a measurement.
{"material": "amorphous Ge₃₆Sb₂₆Se₃₈", "family": "selector and phase-change alloys", "design": {"base": "Se", "second": "Ge", "second_percent": 36, "third": "Sb", "third_percent": 26, "fourth": null, "fourth_percent": 0}, "nominal_atomic_percent": {"Ge": 36.0, "Sb": 26.0, "Se": 38.0}, "method": "One cell of this glass, which learned potentials quenched from the melt and DFT then relaxed. One cell's values scatter about the glass's. The melts were cooled under a load, which was chosen to bring six trial glasses near their measured densities. So fast a quench leaves more disorder than a real glass has, and the composition may really crystallise or unmix. VASP then calculated the cells in r²SCAN+rVV10 at one k-point, without spin. A cell counts as relaxed if no force is over 0.15 eV/Å. A learned potential proposes how the ions follow a strain or a field, and directions in which it slides are pinned. That can leave one cell's modulus a fifth too high. The moduli are Voigt's averages, an upper bound. Neighbours are counted within 0.4 Å of the sum of their covalent radii but not across four-membered rings, and their means are over the atoms. The mean bond length averages each kind of bond's median. The formation energy is from the elements' crystals and molecules, whose runs had their own cutoff and k-meshes, with no correction. The electrons' responses are plain r²SCAN's. The spectrum is of independent electrons on a finer mesh, with the empty bands raised by HSE06's shift. Tauc's line is fitted where α is 100,000 to 400,000 per cm. The index is at 1550 nm, from that spectrum alone. The index leaves out the defects' absorption, below the Tauc gap or under 0.25 eV in r²SCAN. A nearly gapless cell's index can be a fifth from the others'.", "check_against_measurements": {"summary": "Against measurements on chalcogenide films and glasses, this method's mean error, and its root-mean-square error in a change, were: density 3% low and 4% (32 cases, and 1 with no value); Young's modulus 14% low and 20% (32 cases); index 7% high and 11% (18 cases); dielectric constant κ 4% high and 24% (8 cases, and 2 with no value); Tauc gap 22% low and 29% (27 cases). Over amorphous materials of all sorts, they were 1% high and 2% for 50 bond lengths, and 1% high and 13% for 53 coordination numbers. Between like materials the Tauc gap did no better than predicting no change. There were too few cases to judge dielectric constant κ. No formation energy or thermal conductivity was compared.", "properties": {"density": {"bar": "met", "least_change_taken_as_resolved": "10%"}, "Young's modulus": {"bar": "missed, with an error in a change of 20%, against a bar of 13% and 44% for predicting no change", "least_change_taken_as_resolved": "22%"}, "refractive index": {"bar": "missed, with an error in a change of 11%, against a bar of 3.5% and 22% for predicting no change", "least_change_taken_as_resolved": "13%"}, "mean bond length": {"bar": "missed, with an error in a change of 2.7% among films, against a bar of 2% and 22% for predicting no change", "least_change_taken_as_resolved": "4%"}, "mean coordination number": {"bar": "missed, with an error in a change of 13% (15% among films), against a bar of 10% and 69% for predicting no change", "least_change_taken_as_resolved": "17%"}}, "failed": {"Tauc gap, between like materials": "an error in a change of 29%, against a bar of 9% and 24% for predicting no change"}}, "doubts": ["Its gap in r²SCAN is under 0.25 eV on the spectrum's finer mesh, and defect levels often inflate such a cell's ε∞, which here is 14.6."], "atoms_in_the_cell": {"Ge": 36, "Sb": 26, "Se": 38}, "density_g_per_cm3": 5.156, "youngs_modulus_gpa": 30.686, "mean_coordination": 3.0, "mean_bond_length_angstrom": 2.561, "formation_energy_ev_per_atom": -0.063, "static_dielectric_constant": 21.811, "refractive_index": 3.927, "tauc_gap_ev": 0.666, "bulk_modulus_gpa": 23.098, "shear_modulus_gpa": 12.0, "electronic_dielectric_constant": 14.624, "hse06_gap_between_levels_at_gamma_ev": 0.563, "failures": [], "structure_from_the_learned_potential": {"cubic_cell_side_angstrom": 14.095, "positions_angstrom": {"Ge": [[1.617, 9.769, 1.507], [0.291, 0.059, 9.928], [12.007, 8.805, 0.498], [12.488, 13.327, 8.552], [0.83, 0.15, 1.691], [8.532, 10.607, 6.202], [1.482, 11.07, 12.145], [0.812, 1.179, 13.529], [10.235, 6.597, 12.123], [2.137, 12.863, 4.884], [1.809, 12.239, 10.005], [9.963, 2.742, 8.171], [3.413, 3.366, 8.994], [9.642, 13.876, 11.663], [13.353, 12.412, 1.212], [0.189, 3.911, 6.481], [1.325, 2.277, 4.931], [13.863, 10.726, 2.87], [3.474, 5.03, 5.142], [2.316, 6.57, 3.61], [13.442, 6.087, 5.647], [7.923, 10.784, 2.516], [11.911, 9.365, 6.351], [5.835, 2.864, 8.605], [5.853, 12.246, 5.35], [10.226, 11.518, 3.067], [13.36, 13.962, 12.113], [0.355, 3.88, 11.531], [11.311, 10.262, 12.713], [10.558, 4.239, 11.305], [2.668, 6.772, 8.724], [7.292, 2.977, 4.783], [1.659, 2.134, 10.291], [9.597, 5.714, 5.277], [2.305, 4.801, 7.315], [13.303, 11.663, 12.929]], "Sb": [[10.602, 3.827, 1.98], [9.363, 11.889, 13.464], [10.974, 13.552, 1.518], [7.491, 1.293, 10.687], [12.681, 2.61, 8.309], [0.602, 8.117, 9.697], [2.913, 3.652, 1.397], [6.342, 3.882, 13.312], [4.647, 9.813, 10.096], [8.463, 0.361, 8.108], [5.706, 10.094, 0.118], [7.208, 10.996, 11.859], [3.813, 8.527, 2.465], [5.59, 13.4, 11.63], [4.508, 8.33, 7.585], [11.111, 8.645, 10.638], [4.3, 12.534, 9.196], [10.87, 1.407, 3.656], [7.804, 0.716, 0.845], [6.854, 5.002, 7.116], [11.689, 9.243, 3.136], [3.91, 5.45, 10.717], [1.14, 10.464, 8.08], [8.209, 8.717, 10.249], [3.8, 2.689, 3.974], [5.292, 5.328, 1.499]], "Se": [[4.157, 7.27, 0.198], [3.614, 11.143, 5.563], [8.113, 0.915, 3.499], [9.624, 8.763, 7.086], [1.049, 5.317, 2.09], [12.117, 0.512, 6.648], [9.234, 4.745, 9.253], [11.144, 6.615, 0.241], [2.887, 13.615, 2.744], [2.521, 8.956, 11.531], [12.77, 4.925, 10.208], [11.415, 1.217, 12.357], [12.683, 10.885, 8.41], [8.514, 4.903, 3.123], [6.902, 11.553, 7.63], [2.63, 11.579, 0.081], [10.035, 12.233, 5.356], [5.444, 1.707, 0.424], [10.374, 12.728, 9.648], [6.204, 1.26, 6.81], [2.833, 1.361, 12.24], [1.859, 5.496, 12.319], [0.294, 8.342, 0.132], [9.689, 3.208, 5.795], [7.842, 7.071, 12.24], [5.479, 6.264, 5.261], [7.838, 8.909, 1.083], [12.566, 7.226, 7.585], [6.28, 6.841, 8.841], [13.841, 1.742, 3.162], [1.918, 0.494, 6.495], [6.233, 12.266, 1.66], [14.039, 11.972, 4.874], [6.875, 9.956, 4.553], [8.859, 3.069, 14.063], [0.832, 7.845, 4.963], [13.706, 3.237, 13.715], [11.768, 5.85, 3.963]]}}, "structure_relaxed_by_dft": {"cubic_cell_side_angstrom": 14.141, "positions_angstrom": {"Ge": [[1.605, 9.733, 1.54], [0.326, 14.123, 9.983], [11.959, 8.803, 0.521], [12.539, 13.374, 8.578], [0.858, 0.106, 1.72], [8.638, 10.762, 6.255], [1.489, 11.095, 12.235], [0.801, 1.095, 13.591], [10.106, 6.668, 12.137], [2.185, 12.916, 4.927], [1.862, 12.225, 10.065], [9.934, 2.988, 8.155], [3.402, 3.332, 9.084], [9.721, 13.912, 11.555], [13.416, 12.417, 1.274], [0.155, 3.932, 6.572], [1.287, 2.282, 5.005], [13.923, 10.711, 2.931], [3.46, 5.032, 5.232], [2.275, 6.551, 3.694], [13.505, 6.135, 5.729], [7.962, 10.728, 2.557], [12.008, 9.397, 6.404], [5.848, 2.863, 8.648], [5.933, 12.361, 5.301], [10.26, 11.529, 3.034], [13.403, 13.932, 12.15], [0.273, 3.841, 11.589], [11.298, 10.289, 12.766], [10.407, 4.316, 11.252], [2.553, 6.769, 8.838], [7.599, 3.292, 4.583], [1.603, 2.103, 10.341], [9.821, 5.966, 5.066], [2.284, 4.789, 7.432], [13.34, 11.649, 13.029]], "Sb": [[10.831, 3.688, 1.855], [9.434, 12.043, 13.49], [11.067, 13.602, 1.521], [7.545, 1.32, 10.694], [12.662, 2.674, 8.403], [0.517, 8.112, 9.904], [2.82, 3.571, 1.46], [5.922, 3.845, 12.8], [4.694, 9.692, 10.253], [8.421, 0.478, 8.012], [5.861, 9.981, 0.051], [7.314, 11.114, 11.92], [3.783, 8.478, 2.54], [5.642, 13.463, 11.727], [4.437, 8.328, 7.697], [11.004, 8.723, 10.634], [4.372, 12.448, 9.334], [10.99, 1.37, 3.698], [7.906, 0.916, 0.852], [6.805, 4.982, 7.128], [11.7, 9.256, 3.179], [3.888, 5.388, 10.864], [1.191, 10.37, 8.205], [8.074, 8.853, 10.245], [3.758, 2.693, 4.039], [5.263, 5.121, 1.121]], "Se": [[4.018, 7.25, 0.259], [3.708, 11.266, 5.668], [8.245, 1.037, 3.51], [9.706, 8.933, 7.198], [0.998, 5.306, 2.17], [12.132, 0.579, 6.708], [9.328, 5.101, 9.141], [11.122, 6.6, 0.172], [2.934, 13.664, 2.778], [2.452, 8.915, 11.631], [12.729, 4.991, 10.346], [11.5, 1.233, 12.142], [12.789, 10.916, 8.467], [8.767, 4.969, 2.949], [7.032, 11.826, 7.622], [2.685, 11.526, 0.113], [10.136, 12.337, 5.301], [5.503, 1.817, 0.354], [10.398, 12.697, 9.566], [6.187, 1.263, 6.823], [2.818, 1.364, 12.304], [1.787, 5.448, 12.41], [0.228, 8.376, 0.125], [9.88, 3.474, 5.754], [7.692, 7.203, 12.24], [5.484, 6.27, 5.236], [7.983, 8.844, 1.134], [12.509, 7.215, 7.629], [6.106, 6.715, 8.923], [13.922, 1.726, 3.177], [1.894, 0.49, 6.552], [6.219, 12.089, 1.681], [0.011, 11.951, 4.953], [6.974, 9.992, 4.668], [9.117, 3.022, 0.002], [0.888, 7.885, 5.119], [13.71, 3.145, 13.797], [12.032, 5.835, 3.891]]}}, "run_times": ["melt and quench on a learned NEP in LAMMPS, and an anneal on PET-MAD-S 1.6, 6 runs (100 atoms): 999 to 1,481 s each on 4 vCPUs (AMD EPYC).", "r²SCAN+rVV10 relaxation in VASP, 6 runs (100 atoms): 402 to 1,493 s each on 16 vCPUs (AMD EPYC, Intel Xeon).", "r²SCAN response to a field in VASP, 3 runs (100 atoms): 2,240 to 4,329 s each on 16 vCPUs (AMD EPYC).", "r²SCAN+rVV10 force constants in VASP, 3 runs (100 atoms): 378 to 564 s each on 16 vCPUs (AMD EPYC, Intel Xeon).", "r²SCAN+rVV10 elastic constants in VASP, 6 runs (100 atoms): 671 to 1,314 s each on 16 vCPUs (AMD EPYC, Intel Xeon).", "HSE06 levels in VASP, 4 runs (100 atoms): 134 to 276 s each on 16 vCPUs (AMD EPYC, Intel Xeon).", "r²SCAN optical spectrum in VASP, 4 runs (100 atoms): 504 to 583 s each on 16 vCPUs (AMD EPYC).", "r²SCAN response to a field in VASP, with no result: 3,457 s on 16 vCPUs (Intel Xeon)."]}